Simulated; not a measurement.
{"formula": "Cs2TlCrCl6", "space_group": "Fm-3m", "property": "Bader charges", "method": {"name": "r²SCAN+U+rVV10 (U = 1 eV on Cr), with Bader's analysis of the density", "program": "our DFT code", "known_error": "In our tests on over 100 crystals, our DFT code's and VASP's mean charges of an element differed by 0.01 e in the median, and by about 0.3 e at most, in perchlorates, where our DFT code's match a calculation with all the electrons."}, "notes": ["A Bader charge is not an oxidation state: in a salt it's usually smaller, and in an alloy it also counts how the atoms share the space.", "Our own script averages the atoms' charges, and gives any maximum of the density on a bond between two like atoms of a non-metal or metalloid to those atoms.", "The values leave out spin–orbit coupling.", "The remaining notes are on the crystal's structure and ground state.", "In our tests on five chlorides and bromides, the gap in r²SCAN with a U was up to 1.5 eV too narrow.", "r²SCAN+U+rVV10 can choose the wrong magnetic order, or give one to a crystal that really has none."], "structure": {"cell": {"a": 10.656}, "sites": [["Cs", "8c", 0.25, 0.25, 0.25], ["Tl", "4a", 0, 0, 0], ["Cr", "4b", 0.5, 0.5, 0.5], ["Cl", "24e", 0.2786, 0, 0]], "relaxed_in": "r²SCAN+U+rVV10 (U = 1 eV on Cr)", "starting_structure": "a calculated one from the Alexandria database"}, "values": {"mean_charges_e": {"Cs": 0.89, "Tl": 0.78, "Cr": 1.65, "Cl": -0.7}, "mean_basin_volumes_Å3": {"Cs": 39.4, "Tl": 27.4, "Cr": 9.1, "Cl": 31.2}}, "ground_state": {"method": "r²SCAN+U+rVV10", "program": "our DFT code", "energy_above_hull_meV_per_atom": 6, "magnetic_order": "antiferromagnetic"}, "run_times": {"this_property": ["Our DFT code, r²SCAN+U+rVV10 single point with Bader charges (20 atoms, 64 k-points, spin-polarised): 45 s on 16 vCPUs (Intel Xeon)."]}}